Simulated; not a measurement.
{"title": "Selective deposition: binding and first reactions of H₂ [hydrogen] on bare Ir(111)", "notation": "A star marks what is bound to the surface.", "series": [{"series": "Selective deposition: H₂ [hydrogen] on each surface", "what_changes": "the surface"}, {"series": "Selective deposition: each co-reactant on bare Ir(111)", "what_changes": "the co-reactant"}], "method": {"slab": "The slab was cut from the bulk crystal, with 4 atomic layers. The lowest 2 are held at the bulk's places. For this record DFT relaxed all but the 32 held atoms of the slab's 64 (Ir₆₄), in a periodic cell of 10.84 by 10.84 Å at 120° (1.02 nm²) that is 22.5 Å high.", "dft": "Plane-wave PAW DFT, with a cutoff of 570 eV (around which the plane waves fade out), a 3×3 mesh of k-points shifted from Γ by 0.5 and 0.5 of a step, Gaussian smearing of 0.2 eV and a dipole correction. Each gas is one molecule in a box, at the same cutoff. Structures were converged on r²SCAN+rVV10's own forces, to 0.03 eV/Å unless a doubt says otherwise, by our optimiser, in which a learned potential only chooses the next point. Each energy is then a single point with a search for lower electronic states, magnetic ones included. The values in optB88-vdW, rev-vdW-DF2 and RPBE are such single points on r²SCAN+rVV10's structures, and not those methods' own minima or saddles. RPBE has no dispersion term, so can put a state that dispersion binds, as it does a large adsorbed molecule, far too high.", "search_for_poses": "Poses of the whole molecule were proposed by the learned potential PET-MAD-S 1.6.0 and another learned potential, from 208 starts and by brief heating. DFT relaxed 7 of the lowest. The bound state is the lowest that stayed whole, of those and of the reactions' own starts, and a lower one may exist.", "search_for_reactions": "The sorts of reaction were chosen by rule, from the molecule's groups and the face's sites. Each was searched with the potential PET-MAD (PET-MAD-S 1.6, learned from r²SCAN without spin), with D3(BJ) added, from many docked starts at a few sites of each kind and from the lowest poses, by climbing from half-made bonds and by driving them. DFT followed the likeliest paths of the likeliest sorts, going by their tops and by how firmly their products are held. A product is its own path's, and a lower one may lie at another site. No barrier was searched for between the gas, the bound state and a path's own start. A lower path, or another reaction altogether, may exist.", "warnings": "The optimiser's points go through the program's interface for dynamics, which can warn of a trajectory's energy whenever the search jumps to an unrelated structure. A real change of electronic state at a given structure shows against its single point, and is then listed as a doubt.", "states": "All of these are r²SCAN+rVV10's, unless a key names another method. An atom's number is its place in the cell, and a bonded neighbour is any atom within about 1.3 times the sum of the covalent radii, which at a saddle can be a mere contact. Energies count from the surface before the step, with any arriving gas far away. An imaginary wavenumber is from DFT's curvature along a direction that the optimiser's model gave, so its size is a lower limit. Where a molecule has no bound empty level, its LUMO is a state of its box. A d band's centre is taken from 10 eV below the Fermi level to 5 eV above. The dipole is the whole cell's, and is positive where its positive end is on top. Positions are those of the molecule and the atoms that hold it, with the vacuum along +z."}, "known_errors": ["This method's transition states missed our check against measurements: r²SCAN+rVV10 put 18 of 19, mostly of small molecules on silicon and metals, lower against the gas than experiments do, and was off by 0.38 eV on average (76% of their mean size, or 3.7 decades in a rate at 250 °C), and rev-vdW-DF2 by 0.30 eV (59%). A second check judged r²SCAN+rVV10's mean errors by pass marks that we fixed beforehand. Its measurements are mostly of small molecules, and its desorptions mostly of weakly bound ones, near 200 K. The 55 free-energy barriers to desorption from metals were 22% off, mostly too high, which passes, but is no better than guessing one value for all (rev-vdW-DF2 was 30% off, mostly too low, and misses). Without Au and Ag r²SCAN+rVV10's error is 32%, which would miss. The 31 on bare oxides and graphite were 18% off, which passes (rev-vdW-DF2 was 29% off, and misses). The 20 prefactors of desorption were 1.5 decades off, mostly too high, which only just passes, but is no better than guessing one value for all. The 16 free-energy barriers to a first reaction on metals were 26% off, mostly too low, which misses (rev-vdW-DF2 was 26% off, mostly too low, and misses). The 14 free-energy barriers to a layer's decomposition on metals were 51% off, mostly too high, which misses, and is no better than guessing one value for all (rev-vdW-DF2 was 50% off, and misses). The worst was four times too high, in a perfect layer that left its fragments no free site, and 3 more layers gave no value. The 10 chances that a precursor reacts at a collision were 4.2 decades off, too high in 8, which misses, and is no better than guessing one value for all (rev-vdW-DF2 was 4.0 decades off, too high in 8, and misses). About half of those references are our estimates from the dose that saturates a face, whereas the calculation is for its best site. The 12 chances that H₂ or CH₄ reacts at a collision with a metal were 1.6 decades off, too high in 12, which passes (rev-vdW-DF2 was 1.0 decades off, too high in 10, and passes). The 43 full layers' densities were 27% off, which misses. On metals the outcome was right for 42 of 43 molecules that react on heating, and 18 of 27 that leave whole, which misses. Another 5 of its slowest cases hadn't ended. No rate was checked for a precursor of Mo, Ru or Hf, on a native oxide, or for any precursor on a layer.", "In r²SCAN+rVV10, 39 bound states moved by 0.02 eV on average (1% of the binding), and by 0.2 eV at most. The tops of 34 fastest reactions moved by 0.11 eV (11% of the barrier): four were lower by 0.1 to 0.5 eV, and three were higher, the worst by 0.8 and 1.2 eV. Once a slower reaction's top fell by 0.5 eV, which made it the fastest. Both searches share their potentials and their rules for sites, so they can miss the same path.", "Outside the rates, energies are electronic ones, extrapolated to no smearing, with no zero-point, thermal or entropy terms and no spin–orbit coupling. They hold for this slab and coverage, and the slab's size wasn't varied for this case.", "The face is one ideal slab, without steps, defects or impurities other than any that its description names, and it carries one such molecule in each cell.", "These are calculated steps on ideal slabs, and no forecast of whether or where a film grows, even where the methods agree. A rule that we built on such steps called 22 of 50 published cases of selective deposition rightly (44%), where always saying “no selectivity” gets 25."], "binding": {"value": {"quantity": "adsorption energy, which is negative where it binds. With its sign turned it's the barrier to desorption, if none lies in the way of adsorption", "eV": {"r²SCAN+rVV10": -0.05, "optB88-vdW": -0.05, "rev-vdW-DF2": -0.04, "RPBE": 0.05}, "agreement": "The slab's 3 methods with dispersion agree on the sign, and span 0.01 eV, about a value near zero. RPBE, without dispersion, has the opposite sign to r²SCAN+rVV10."}, "relaxed_poses_above_the_lowest_in_r²SCAN+rVV10_eV": "0.00 (it reacted), 0.03 (it reacted), 0.93, 0.93, 0.93, 0.93, 0.93. These are the relaxations' own energies, before any search for a lower magnetic state.", "held_by": "no bond or hydrogen bond, going by distances", "shortest_distances_Å": {"its H to the face's Ir": 3.02}, "states": {"the surface alone": {"bonded_neighbours_Å": {"Ir52": "9 Ir at 2.68 to 2.71"}, "bader_charges_e": {"Ir52": -0.07}, "work_function_eV": 5.63, "d_band_centres_from_the_fermi_level_eV": {"Ir52": -2.39}, "dipole_e_Å": 0.01}, "the free molecule": {"bonded_neighbours_Å": {"H65": "H66 0.74", "H66": "H65 0.74"}, "bader_charges_e": {"H65": 0.0, "H66": 0.0}, "homo_lumo_gap_eV": {"r²SCAN+rVV10": 10.91}}, "the bound molecule": {"bonded_neighbours_Å": {"Ir52": "9 Ir at 2.68 to 2.71", "H65": "H66 0.75", "H66": "H65 0.75"}, "bader_charges_e": {"Ir52": -0.06, "H65": -0.01, "H66": 0.0, "sum over the atoms from the gas": -0.01}, "work_function_eV": 5.58, "dipole_e_Å": 0.04}}, "vibrations": {"method": "r²SCAN+rVV10, harmonic, with imaginary wavenumbers written as negative", "moving_atoms": "H2", "zero_point_energy_less_the_reactants_eV": 0.02, "wavenumbers_per_cm": [4356, 129, 90, 72, 47, -24]}, "positions_Å": "Ir52 1.36 3.91 12.57; H65 1.65 4.24 15.56; H66 1.31 3.81 16.06"}, "reactions": [{"sort": "scission of its H–H bond", "equation": "H₂ → H* + H*", "reacting_bonds": {"where_the_path's_search_began": "over one Ir atom", "bonds_to_break": ["H65–H66"], "pairs_that_the_search_drew_together": ["H66–Ir54", "H65–Ir54"]}, "outcome": "No barrier was found along this path. DFT followed it downhill to the reacted state. It starts 0.05 eV below the reactants apart, with the gas's nearest atom 3.3 Å from one of the surface's. That took a rough scan of the bonds' lengths out of a shallow minimum, which rose by no more than 0.02 eV.", "values": [{"quantity": "reaction energy with all the products on the surface, from the reactants apart", "eV": {"optB88-vdW": -0.63, "rev-vdW-DF2": -0.72, "RPBE": -0.47}}], "states": [{"state": "the path's start", "is": "a minimum", "energy_eV": -0.05, "lengths_Å": {"H65–H66": 0.74, "H66–Ir54": 3.25, "H65–Ir54": 3.28}, "bonded_neighbours_Å": {"Ir54": "9 Ir at 2.68 to 2.71", "H65": "H66 0.74", "H66": "H65 0.74"}, "bader_charges_e": {"Ir54": -0.06, "H65": 0.0, "H66": 0.0, "sum over the atoms from the gas": -0.01}, "work_function_eV": 5.58, "dipole_e_Å": 0.04}, {"state": "the path's end", "is": "a minimum", "lengths_Å": {"H65–H66": 1.97, "H66–Ir54": 1.73, "H65–Ir54": 1.58}, "bonded_neighbours_Å": {"Ir54": "H65 1.58, H66 1.73, 9 Ir at 2.70 to 2.82", "H65": "Ir54 1.58", "H66": "Ir54 1.73, Ir59 1.82"}, "bader_charges_e": {"Ir54": 0.0, "H65": -0.04, "H66": -0.08, "sum over the atoms from the gas": -0.11}, "work_function_eV": 5.53, "dipole_e_Å": 0.07, "other_bonds_since_the_reactants": "Ir59–H66 formed"}], "positions_Å": {"the path's end": "Ir54 1.34 8.57 12.74; Ir59 2.72 10.98 12.60; H65 1.09 8.11 14.23; H66 1.99 9.80 13.78"}}], "rates": {"about": "Rates are by transition-state theory, from each named method's energies on r²SCAN+rVV10's structures, with a value for each temperature. The spread is the range of the methods' logarithms. rev-vdW-DF2 and optB88-vdW are close kin, so their agreement shows little. Gases are ideal, with their translation, rigid rotation, symmetry number and spin. Calculated vibrations are r²SCAN+rVV10's harmonic ones, of the whole molecule and of the surface's light atoms that it engages. A small imaginary one counts as real, and any under 50 cm⁻¹ is raised to that. Every site is taken to cover 0.2 nm², to match the calculated one, to ignore its neighbours and to trap each molecule that strikes it while it's empty. Desorption follows from that by detailed balance. “At once” marks a constant over kT/h, about 10¹³ s⁻¹, where this theory fails and no spread is given. A reaction's rate is how fast an unreacted site is converted for good, if that were its only reaction. A product can fall back until its by-product leaves, or until a further step uses it up, which is assumed to take a second. Only the time that a site spends unreacted is counted, so a rate can exceed that step's. A reaction with no barrier, whose product lies below the bound molecule, is taken straight from the gas, with no wait as that molecule, so its rate is an upper limit. An H atom that splits off an arriving molecule on a metal is assumed not to return. The rate includes the wait for a molecule, so it can't exceed the collisions, and methods that all reach that limit may still differ on the barrier. Tunnelling, other conformers and a weakly bound molecule's free gliding are left out, so the spread isn't the whole error. These are single steps on an ideal face, and not rates of growth.", "celsius": [150, 250, 350, 450], "gas_pressure_Pa": 10, "log10_collisions_with_a_site_per_second": [5.3, 5.2, 5.2, 5.1], "the_whole_molecule": {"vibrations": "calculated", "entropy_of_adsorption_J_per_mol_K_at_250_C_and_1_bar": -38, "desorption": {"log10_prefactor_per_second_at_250_C": 11.0, "log10_rate_constant_per_second": {"r²SCAN+rVV10": [11.4, 11.3, 11.3, 11.2], "rev-vdW-DF2": [11.6, 11.5, 11.4, 11.3], "optB88-vdW": [11.4, 11.3, 11.3, 11.2], "spread": [0.2, 0.2, 0.1, 0.1]}}, "log10_share_of_sites_taken_if_it_did_not_react": {"r²SCAN+rVV10": [-6.1, -6.1, -6.1, -6.0], "rev-vdW-DF2": [-6.3, -6.3, -6.2, -6.2], "optB88-vdW": [-6.2, -6.1, -6.1, -6.1], "spread": [0.2, 0.2, 0.1, 0.2]}}, "reactions": [{"equation": "H₂ → H* + H*", "note": "No barrier was found on the path to its product. By r²SCAN+rVV10 at 150 °C its H could return within a second, so its rate holds only if that H is carried off.", "vibrations": "calculated", "log10_chance_that_a_colliding_molecule_reacts_before_it_leaves": {"r²SCAN+rVV10": [0.0, 0.0, 0.0, 0.0], "rev-vdW-DF2": [0.0, 0.0, 0.0, 0.0], "optB88-vdW": [0.0, 0.0, 0.0, 0.0], "spread": [0.0, 0.0, 0.0, 0.0]}, "log10_rate_per_site_per_second": {"r²SCAN+rVV10": [5.3, 5.2, 5.2, 5.1], "rev-vdW-DF2": [5.3, 5.2, 5.2, 5.1], "optB88-vdW": [5.3, 5.2, 5.2, 5.1], "spread": [0.0, 0.0, 0.0, 0.0]}}]}, "run_times": ["placing of the adsorbate's starts, by geometry alone: 2 s on 4 vCPUs (AMD EPYC).", "relaxations with a learned potential, and not DFT, 2 runs (66 atoms): 1 to 18 s each on one shared H100.", "anneals by molecular dynamics, and relaxations with a learned potential, and not DFT, 2 runs (66 atoms): 28 to 52 s each on one shared H100.", "search for poses with the learned potential PET-MAD-S 1.6.0 and D3 (66 atoms): 294 s on 16 vCPUs (Intel Xeon).", "r²SCAN+rVV10 relaxation, with the learned potential PET-MAD choosing the steps, 9 runs (64 to 66 atoms): 98 to 530 s each on 16 vCPUs (AMD EPYC).", "r²SCAN+rVV10 single point, with a search for lower electronic states, 6 runs (64 to 66 atoms): 451 to 755 s each on 16 vCPUs (AMD EPYC).", "r²SCAN+rVV10 relaxation of a molecule in the DFT code, with the learned potential PET-MAD choosing the steps (2 atoms): 11 s on 8 vCPUs (AMD EPYC).", "r²SCAN+rVV10 single point of a molecule in the DFT code, with a search for lower electronic states (2 atoms): 14 s on 8 vCPUs (AMD EPYC).", "search for the step's paths with the learned potential PET-MAD and D3(BJ) (66 atoms): 1,105 s on 16 vCPUs (AMD EPYC).", "r²SCAN+rVV10 search for saddles and their ends in the DFT code, with the learned potential PET-MAD choosing the steps (66 atoms): 2,626 s on 16 vCPUs (AMD EPYC).", "rev-vdW-DF2 single point of a molecule in the DFT code, with a search for lower electronic states (2 atoms): 11 s on 8 vCPUs (AMD EPYC).", "optB88-vdW single point of a molecule in the DFT code, with a search for lower electronic states (2 atoms): 9 s on 8 vCPUs (AMD EPYC).", "RPBE single point of a molecule in the DFT code, with a search for lower electronic states (2 atoms): 6 s on 8 vCPUs (AMD EPYC).", "rev-vdW-DF2 single point, with a search for lower electronic states, 2 runs (64 to 66 atoms): 233 to 302 s each on 16 vCPUs (AMD EPYC).", "optB88-vdW single point, with a search for lower electronic states, 2 runs (64 to 66 atoms): 246 to 277 s each on 16 vCPUs (AMD EPYC).", "RPBE single point, with a search for lower electronic states, 2 runs (64 to 66 atoms): 222 to 225 s each on 16 vCPUs (AMD EPYC).", "rev-vdW-DF2 single points on 2 structures in the DFT code, with a search for lower electronic states (66 atoms): 467 s on 16 vCPUs (AMD EPYC).", "optB88-vdW single points on 2 structures in the DFT code, with a search for lower electronic states (66 atoms): 505 s on 16 vCPUs (AMD EPYC).", "RPBE single points on 2 structures in the DFT code, with a search for lower electronic states (66 atoms): 482 s on 16 vCPUs (AMD EPYC).", "r²SCAN+rVV10 force constants by finite differences in the DFT code, 2 runs (66 atoms): 380 to 429 s each on 16 vCPUs (AMD EPYC).", "r²SCAN+rVV10 force constants by finite differences in the DFT code (2 atoms): 23 s on 8 vCPUs (AMD EPYC)."]}